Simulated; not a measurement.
{"formula": "Er3Cu3Sb4", "space_group": "I-43d", "property": "relaxed structure and formation energy", "method": {"name": "r²SCAN", "program": "our DFT code", "known_error": "On compounds of trivalent lanthanides with 4f in the core in our tests, it missed measured volumes by 1.5% and five formation enthalpies by 0.1 eV per atom on average. Its competing phases and elements may have used any of our builds. Put on one zero, their energies agreed within 0.13 meV per atom in nine of ten, but about one magnetic run in fifty ended in another state."}, "notes": ["A learned potential took the relaxation's first steps, and DFT finished it. No distortion of lower symmetry was looked for, except any that an order of spins or orbitals brings, so the crystal may be unstable against one.", "The values with spin–orbit coupling rest on a further run, with no atom moved. All the others leave it out.", "The hull is built from a list of measured and predicted phases of these elements, in the same method. Most of those were relaxed by a learned potential and then loosely by DFT, which in a few left the potential's cell as it was.", "Our list of phases has no other structure of this formula, so none was compared.", "Er is calculated as trivalent, with its 4f electrons held in the core, so their moment and levels are left out. Its PAW file is pslibrary's, regenerated with an added f projector that was set by agreement with VASP.", "Holding 4f in the core leaves false steps in formation energy from one lanthanide to the next. The energy above the hull mostly cancels these steps. A frozen 4f shell overstates the lanthanides' contraction. In our r²SCAN tests against measured cells, insulators' volumes were typically 2% too large with Pr or Nd and 1 to 2% too small with Dy to Tm, against 0.5% too large with Y, La or Lu.", "With spin–orbit coupling a gap in r²SCAN is usually too narrow, so it needn't be nearer the real one than the gap without.", "Its values with spin–orbit coupling are our DFT code's without it, plus the changes that VASP finds in r²SCAN, since our DFT code can't add it with our PAW files that hold 4f electrons in the core."], "caution": "Some of these results are doubtful; see the notes after them.", "values": {"formation_energy_eV_per_atom": -0.807, "energy_above_hull_meV_per_atom": 0, "band_gap_eV": 0.47, "gap_is_direct": false, "least_direct_gap_eV": 0.52, "density_g_per_cm3": 9.17, "volume_Å3_per_atom": 21.36, "magnetic_order_without_4f_moments": "none", "formation_energy_with_spin_orbit_eV_per_atom": -0.802, "band_gap_with_spin_orbit_eV": 0.36, "least_direct_gap_with_spin_orbit_eV": 0.43, "dimensions_of_bonding": 3, "is_polar": false, "nearest_neighbours_Å": {"Cu–Sb": 2.63, "Er–Cu": 2.91}, "neighbours": {"Er": "4 Cu at 2.91 Å and 8 Sb (4 at 3.24 and 4 at 3.33 Å)", "Cu": "4 Sb at 2.63 Å and 4 Er at 2.91 Å", "Sb": "3 Cu at 2.63 Å and 6 Er (3 at 3.24 and 3 at 3.33 Å)"}, "shortest_distances_of_other_pairs_Å": {"Sb–Sb": 3.58}, "lowest_mixture_of_other_formulas": [{"formula": "ErSb", "space_group": "Fm-3m", "share_of_atoms": 0.6, "formation_energy_eV_per_atom": -1.341, "structure_is_from": "the Materials Project"}, {"formula": "Cu", "share_of_atoms": 0.3}, {"formula": "Sb", "share_of_atoms": 0.1}], "energy_above_that_mixture_meV_per_atom": -2}, "structure": {"cell": {"a": 9.489}, "sites": [["Er", "12a", 0.375, 0, 0.25], ["Cu", "12b", 0.875, 0, 0.25], ["Sb", "16c", 0.0788, 0.0788, 0.0788]], "relaxed_in": "r²SCAN", "before_relaxation": {"source": "a calculated one from the Materials Project", "space_group": "I-43d", "cell": {"a": 9.491}, "sites": [["Er", "12a", 0.375, 0, 0.25], ["Cu", "12b", 0.875, 0, 0.25], ["Sb", "16c", 0.0788, 0.0788, 0.0788]]}}, "notes_on_the_results": {"notes": ["With a gap as narrow as this crystal's, r²SCAN can put the wrong valley lowest, as it does in Ge.", "The formation energy is relative to hcp Er (taken without spin, though weak 5d moments would lower that metal by about 20 meV per atom in r²SCAN with 4f frozen), fcc Cu and rhombohedral Sb.", "The relaxed crystal is itself among the listed phases, one from the Materials Project, and the Materials Project or the COD lists a sample in its space group.", "No moments survive from a start with parallel spins.", "The band gap is indirect, from a point near k = (0.23, 0.02, 0) to Γ. At their nearest, the two edges' k-points lie 0.15 Å⁻¹ apart. The least direct gap lies at Γ. Here k is in the reciprocal axes of the conventional cell.", "In VASP's r²SCAN, the gap with spin–orbit coupling is 0.36 eV, against 0.47 eV without it. Its band edges weren't searched for again with spin–orbit coupling, so its gap with that may be too wide.", "Without spin–orbit coupling, a narrow gap in r²SCAN of a compound of Sb, Te, Hg or Tl can be too wide as well as too narrow."]}, "run_times": {"relaxation_and_ground_state": ["The learned potential PET-OMat, first guess at the structure, which DFT may not use (20 atoms): 11 s on 4 vCPUs (AMD EPYC).", "Our DFT code, r²SCAN single point, 2 runs (20 atoms): 12 s (3×3×3 k-mesh, spin-polarised) and 27 s (5×5×5 k-mesh) on 4 vCPUs.", "Our DFT code, r²SCAN single point (20 atoms, 128 k-points): 3 s on one H100 GPU.", "Our DFT code, r²SCAN relaxation (20 atoms, 4×4×4 k-mesh, 5 steps): 46 s on 4 vCPUs (Intel Xeon Platinum 8488C).", "Our DFT code, r²SCAN single point with band energies (20 atoms, 4×4×4 k-mesh, bands at 33 k-points): 20 s on 16 vCPUs (Intel Xeon).", "Our DFT code, r²SCAN single point with band energies, 3 runs (20 atoms, 4×4×4 k-mesh): from 26 s to 49 s (both of those: bands at 19 k-points) on 4 vCPUs (Intel Xeon), summing to 1.8 min."]}}